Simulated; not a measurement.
{"material": "monolayer h-BN on TiSe₂", "family": "monolayer boron nitride on conductors", "design": {"channel": "h-BN", "contact": "TiSe2", "face": null}, "system": "monolayer h-BN on TiSe₂", "channel": "h-BN", "contact": "TiSe₂", "contact_structure": "1T", "contact_face": "(0001)", "method": "One unstrained sheet on a slab of the contact, relaxed in r²SCAN+rVV10 by our DFT code, with 0.1 eV of Gaussian smearing, from a structure that the learned potential PET-MAD had chosen and relaxed. The free sheet's HSE06 band edges, with spin–orbit shifts from r²SCAN in VASP, are placed by the electrostatic potential at the sheet's innermost atoms. The values are the cells' weighted mean.", "check_against_measurements": {"summary": "Against published spectra on nine clean conductors (graphite, and faces of Cu, Ni, Pt, Ir, Rh and Ru, such as those of Fernandez et al.), the hole barriers were all too low, by 0.49 eV on average. The change from one contact to another was 0.40 eV off (root mean square), against 0.93 for predicting no change, or 0.39 against 0.52 without Ni. Rh counts at the upper of its two bands, and Ru at an upper band that was read by eye from a figure of Brugger et al. (2008). With the value that they state, the change is 1.14 eV off, against 1.44. A tenth measured contact gave no result. The other properties, the metallic compounds and the layered conductors but graphite weren't compared. These figures are from single relaxations, with no second start close to the contact.", "properties": {"hole barrier": {"bar": "missed, with an error in a change of 1.14 eV if Ru counts at its source's own value, against a bar of 0.40 and 1.44 for predicting no change, though the least resolved change rests on the 0.40 eV that its upper band gives", "least_change_taken_as_resolved": "0.4 eV"}}}, "known_limit": "A grown sheet's large moiré, with its tightly and loosely bound regions, isn't represented. Free h-BN's calculated conduction edge lies at Γ and near the vacuum level, so it is probably a diffuse state outside the sheet, which a contact would move. It was shifted rigidly all the same. The barrier to the sheet's own band at K is about 0.5 eV higher. The relaxation finds one minimum, from a learned potential's choice, though the sheet may have both a close one and a distant one.", "limits": "This is an ideal, clean and static contact to an undoped sheet, unlike a metal that is evaporated straight onto one. The free sheet's edges are moved rigidly, which leaves out the contact's screening of the gap and the mixing of their states. Barriers read from transistors can be far lower. Only pure Fe, Co and Ni have spin, and no charge density wave is looked for. The sheet can shift one thin slab's work function by up to about 0.3 eV.", "definitions": "The electron barrier is the sheet's conduction edge less the Fermi level, and the hole barrier the Fermi level less its valence edge. The spacing is between the two facing planes of atoms. The work of separation parts the two without letting either relax.", "free_sheet": {"structure": "honeycomb", "lattice_A": [2.499, 2.499], "ionisation_energy_eV": 6.576, "electron_affinity_eV": 0.955}, "values": {"electron_barrier_eV": 4.314, "hole_barrier_eV": 1.307, "work_function_of_slab_underside_eV": 5.481, "vacuum_level_change_on_adding_sheet_eV": -0.166, "rigid_work_of_separation_J_per_m2": 0.265, "spacing_between_outer_planes_A": 3.435}, "cells": [{"contact_thickness": "2 layers", "contact_strains": [0.0388, -0.0426], "area_A2": 108.2, "weight": 1, "values": {"electron_barrier_eV": 4.314, "hole_barrier_eV": 1.307, "work_function_of_slab_underside_eV": 5.481, "vacuum_level_change_on_adding_sheet_eV": -0.166, "rigid_work_of_separation_J_per_m2": 0.265, "spacing_between_outer_planes_A": 3.435}, "largest_force_eV_per_A": 0.032, "structure_from_learned_potential": {"cell_A": [[-2.499, 8.658, 0.0], [-12.497, 0.0, 0.0], [0.0, 0.0, 26.631]], "symbols": ["B", "N", "B", "N", "B", "N", "B", "N", "B", "N", "B", "N", "B", "N", "B", "N", "B", "N", "B", "N", "B", "N", "B", "N", "B", "N", "B", "N", "B", "N", "B", "N", "B", "N", "B", "N", "B", "N", "B", "N", "Se", "Se", "Se", "Se", "Se", "Se", "Se", "Se", "Se", "Se", "Ti", "Ti", "Ti", "Ti", "Ti", "Ti", "Ti", "Ti", "Ti", "Ti", "Se", "Se", "Se", "Se", "Se", "Se", "Se", "Se", "Se", "Se", "Se", "Se", "Se", "Se", "Se", "Se", "Se", "Se", "Se", "Se", "Ti", "Ti", "Ti", "Ti", "Ti", "Ti", "Ti", "Ti", "Ti", "Ti", "Se", "Se", "Se", "Se", "Se", "Se", "Se", "Se", "Se", "Se"], "positions_A": [[-20.61, 5.29, 19.606], [-20.611, 6.734, 19.604], [-21.86, 7.455, 19.607], [-21.861, 8.898, 19.625], [-23.11, 9.619, 19.611], [-23.11, 11.063, 19.612], [-24.36, 11.784, 19.608], [-24.36, 13.227, 19.623], [-18.111, 5.29, 19.608], [-18.111, 6.733, 19.631], [-19.361, 7.455, 19.606], [-19.361, 8.898, 19.603], [-20.61, 9.619, 19.608], [-20.61, 11.062, 19.615], [-21.86, 11.784, 19.606], [-21.86, 13.227, 19.61], [-15.612, 5.29, 19.597], [-15.612, 6.734, 19.604], [-16.861, 7.455, 19.606], [-16.861, 8.898, 19.602], [-18.111, 9.619, 19.599], [-18.111, 11.063, 19.615], [-19.361, 11.784, 19.605], [-19.361, 13.227, 19.601], [-13.112, 5.29, 19.603], [-13.113, 6.733, 19.611], [-14.362, 7.455, 19.607], [-14.362, 8.898, 19.624], [-15.611, 9.619, 19.604], [-15.612, 11.062, 19.606], [-16.861, 11.784, 19.604], [-16.861, 13.227, 19.61], [-10.612, 5.29, 19.605], [-10.612, 6.733, 19.61], [-11.862, 7.454, 19.605], [-11.862, 8.897, 19.614], [-13.112, 9.619, 19.61], [-13.112, 11.062, 19.608], [-14.361, 11.784, 19.598], [-14.362, 13.228, 19.605], [0.052, -0.147, 16.248], [-2.938, 1.588, 16.243], [-6.182, -0.144, 16.254], [-2.69, 5.052, 16.24], [-5.934, 3.326, 16.253], [-9.193, 1.589, 16.259], [-5.686, 6.784, 16.243], [-8.938, 5.054, 16.251], [-12.193, 3.32, 16.242], [-11.94, 6.778, 16.249], [-0.86, 1.597, 14.716], [-3.861, 3.328, 14.716], [-7.109, 1.601, 14.737], [-3.611, 6.791, 14.711], [-6.862, 5.063, 14.721], [-10.111, 3.333, 14.726], [-4.108, -0.134, 14.717], [-9.861, 6.798, 14.725], [-13.111, 5.062, 14.713], [-10.362, -0.132, 14.731], [-2.06, -0.075, 13.189], [-5.064, 1.656, 13.198], [-8.307, -0.071, 13.205], [-4.811, 5.118, 13.191], [-8.058, 3.386, 13.202], [-11.303, 1.656, 13.198], [-7.81, 6.852, 13.196], [-11.053, 5.122, 13.197], [-1.809, 3.387, 13.19], [-14.053, 6.855, 13.193], [0.0, 0.0, 10.062], [-2.999, 1.732, 10.062], [-6.249, 0.0, 10.062], [-2.749, 5.195, 10.062], [-5.999, 3.463, 10.062], [-9.248, 1.732, 10.062], [-5.749, 6.927, 10.062], [-8.998, 5.195, 10.062], [-12.247, 3.463, 10.062], [-11.997, 6.927, 10.062], [-0.916, 1.732, 8.53], [-3.916, 3.463, 8.53], [-7.165, 1.732, 8.53], [-3.666, 6.927, 8.53], [-6.915, 5.195, 8.53], [-10.164, 3.463, 8.53], [-4.166, 0.0, 8.53], [-9.914, 6.927, 8.53], [-13.164, 5.195, 8.53], [-10.414, 0.0, 8.53], [-2.083, 0.0, 7.0], [-5.082, 1.732, 7.0], [-8.331, 0.0, 7.0], [-4.832, 5.195, 7.0], [-8.082, 3.463, 7.0], [-11.331, 1.732, 7.0], [-7.832, 6.927, 7.0], [-11.081, 5.195, 7.0], [-1.833, 3.463, 7.0], [-14.08, 6.927, 7.0]]}, "structure_after_dft": {"cell_A": [[-2.499, 8.658, 0.0], [-12.497, 0.0, 0.0], [0.0, 0.0, 26.631]], "symbols": ["B", "N", "B", "N", "B", "N", "B", "N", "B", "N", "B", "N", "B", "N", "B", "N", "B", "N", "B", "N", "B", "N", "B", "N", "B", "N", "B", "N", "B", "N", "B", "N", "B", "N", "B", "N", "B", "N", "B", "N", "Se", "Se", "Se", "Se", "Se", "Se", "Se", "Se", "Se", "Se", "Ti", "Ti", "Ti", "Ti", "Ti", "Ti", "Ti", "Ti", "Ti", "Ti", "Se", "Se", "Se", "Se", "Se", "Se", "Se", "Se", "Se", "Se", "Se", "Se", "Se", "Se", "Se", "Se", "Se", "Se", "Se", "Se", "Ti", "Ti", "Ti", "Ti", "Ti", "Ti", "Ti", "Ti", "Ti", "Ti", "Se", "Se", "Se", "Se", "Se", "Se", "Se", "Se", "Se", "Se"], "positions_A": [[-20.608, 5.29, 19.63], [-20.607, 6.734, 19.624], [-21.857, 7.455, 19.63], [-21.858, 8.898, 19.642], [-23.107, 9.62, 19.632], [-23.107, 11.063, 19.629], [-24.357, 11.784, 19.632], [-24.357, 13.227, 19.646], [-18.108, 5.291, 19.632], [-18.108, 6.734, 19.653], [-19.357, 7.455, 19.632], [-19.358, 8.898, 19.625], [-20.608, 9.62, 19.633], [-20.607, 11.062, 19.637], [-21.857, 11.784, 19.628], [-21.857, 13.228, 19.628], [-15.608, 5.291, 19.627], [-15.609, 6.734, 19.628], [-16.858, 7.455, 19.633], [-16.858, 8.898, 19.625], [-18.108, 9.62, 19.628], [-18.108, 11.063, 19.641], [-19.358, 11.784, 19.632], [-19.358, 13.227, 19.623], [-13.109, 5.291, 19.632], [-13.11, 6.734, 19.634], [-14.359, 7.456, 19.634], [-14.358, 8.899, 19.645], [-15.608, 9.62, 19.632], [-15.609, 11.062, 19.632], [-16.858, 11.784, 19.636], [-16.858, 13.227, 19.639], [-10.61, 5.291, 19.635], [-10.609, 6.734, 19.632], [-11.86, 7.455, 19.63], [-11.86, 8.898, 19.632], [-13.109, 9.62, 19.633], [-13.109, 11.063, 19.628], [-14.359, 11.784, 19.628], [-14.359, 13.228, 19.632], [0.078, -0.174, 16.198], [-2.917, 1.557, 16.196], [-6.19, -0.152, 16.196], [-2.699, 5.045, 16.195], [-5.916, 3.296, 16.198], [-9.194, 1.582, 16.201], [-5.695, 6.775, 16.189], [-8.911, 5.028, 16.197], [-12.193, 3.311, 16.199], [-11.913, 6.756, 16.201], [-0.908, 1.635, 14.679], [-3.907, 3.368, 14.678], [-7.058, 1.584, 14.658], [-3.562, 6.781, 14.648], [-6.905, 5.1, 14.671], [-10.057, 3.317, 14.657], [-4.059, -0.146, 14.648], [-9.904, 6.83, 14.678], [-13.058, 5.048, 14.659], [-10.406, -0.097, 14.683], [-2.046, -0.083, 13.133], [-5.049, 1.649, 13.137], [-8.274, -0.1, 13.142], [-4.773, 5.091, 13.134], [-8.048, 3.377, 13.138], [-11.271, 1.631, 13.142], [-7.775, 6.826, 13.133], [-11.047, 5.111, 13.141], [-1.773, 3.363, 13.141], [-14.042, 6.843, 13.139], [0.0, 0.0, 10.089], [-2.999, 1.732, 10.089], [-6.249, 0.0, 10.089], [-2.749, 5.195, 10.089], [-5.999, 3.463, 10.089], [-9.248, 1.732, 10.089], [-5.749, 6.927, 10.089], [-8.998, 5.195, 10.089], [-12.247, 3.463, 10.089], [-11.997, 6.927, 10.089], [-0.916, 1.732, 8.563], [-3.916, 3.463, 8.563], [-7.165, 1.732, 8.563], [-3.666, 6.927, 8.563], [-6.915, 5.195, 8.563], [-10.164, 3.463, 8.563], [-4.166, 0.0, 8.563], [-9.914, 6.927, 8.563], [-13.164, 5.195, 8.563], [-10.414, 0.0, 8.563], [-2.083, 0.0, 7.03], [-5.082, 1.732, 7.03], [-8.331, 0.0, 7.03], [-4.832, 5.195, 7.03], [-8.082, 3.463, 7.03], [-11.331, 1.732, 7.03], [-7.832, 6.927, 7.03], [-11.081, 5.195, 7.03], [-1.833, 3.463, 7.03], [-14.08, 6.927, 7.03]]}}], "run_times": ["starting structure from the learned potential PET-MAD (100 atoms): 39 s on 16 vCPUs (AMD EPYC).", "r²SCAN+rVV10 relaxation in our DFT code (100 atoms): 633 s on 60 vCPUs (AMD EPYC).", "r²SCAN+rVV10 single point in our DFT code (100 atoms): 87 s on 60 vCPUs (AMD EPYC).", "r²SCAN+rVV10 single points on the whole and its two parts in our DFT code (100 atoms): 159 s on 60 vCPUs (AMD EPYC)."]}